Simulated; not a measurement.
{"formula": "Zn2Mo3O8", "space_group": "P6_3mc", "property": "orbital make-up of the electronic states", "method": {"name": "r²SCAN+U (U = 2.7 eV on Mo), with Löwdin's projections of the states", "program": "our DFT code", "known_error": "In our tests on eleven compounds of Cr to Ni, VASP's U, which acts on other orbitals than our DFT code's, gave the d states 1 to 9 points more of the valence edge, in one made the lowest empty state another band's, and moved the d states' centre up by up to 0.4 eV and the anion's p down by up to 0.6 in the five where those were compared, while another choice of orbitals often changes a share by 10 to 60% of itself."}, "notes": ["Our DFT code projects the states on free atoms' orbitals, made orthogonal by Löwdin's method, and our own script averages over energy, so counts and shares are approximate.", "A shell's centre is the mean energy of the middle 80% of its filled states, over all its element's atoms, and its marks are the means around their 10% and 90% points. Its count includes its share of the bonds, so a formally empty shell has one too.", "What a shell has below the lowest energy that is counted, as in the 2s bands of N, O and F, is left out, so its count can be short.", "In our tests against measurement (in arXiv:1505.05245 and arXiv:2007.11150), r²SCAN put the d states of Zn and Cd 1.6 to 3.2 eV too high.", "Energies are from the valence-band top, and states are counted down to −12 eV, or −17 for Zn 3d. A shell may have gaps between its marks, so its centre is a mean and needn't be a level. Weight in a distant band can pull a mark far out, and the centre too.", "The U lowers the filled states of the shell that it acts on and raises the empty ones, so these figures depend on its size.", "The shares of the highest filled and the lowest empty state are means over any states that are degenerate with them. Those within 0.3 eV can differ, since a flatter band nearby can outweigh that state.", "The rest of the states lies in shells that aren't named, such as most elements' outer s, or in no orbital, as between the atoms. Most metals' empty p shells aren't projected on, so their neighbours' counts and shares take in part of that weight.", "The remaining notes are on the crystal's structure and ground state.", "In our tests on oxides, the gap in r²SCAN with a U missed measured ones by 0.5 eV on average, and was about as often too wide as too narrow.", "A U works against bonds between atoms of Mo or W, and favours moments in their place: in our tests with r²SCAN, it removed the pairs of MoO₂'s measured structure, and took the real La₂Mo₂O₇ from 9 to 67 meV per atom above the hull. This crystal has such bonds, so its energy above the hull is probably too high."], "values": {"filled_shells": {"Zn 3d": {"electrons_per_atom": 9.9, "centre_eV": -4.94, "lower_mark_eV": -6.2, "upper_mark_eV": -2.8}, "Mo 4d": {"electrons_per_atom": 3.9, "centre_eV": -3.38, "lower_mark_eV": -6.5, "upper_mark_eV": -0.1}, "O 2p": {"electrons_per_atom": 5.0, "centre_eV": -3.82, "lower_mark_eV": -6.3, "upper_mark_eV": -1.5}}, "shares_within_0.3_eV_of_the_valence_band_top_percent": {"Mo 4d": 65, "O 2p": 30, "Zn 3d": 2, "the rest": 4}, "shares_within_0.3_eV_of_the_conduction_band_bottom_percent": {"Mo 4d": 66, "O 2p": 28, "the rest": 6}, "shares_of_the_highest_filled_state_percent": {"Mo 4d": 60, "O 2p": 33, "Zn 3d": 3, "the rest": 5}, "shares_of_the_lowest_empty_state_percent": {"Mo 4d": 62, "O 2p": 30, "the rest": 7}}, "structure": {"cell": {"a": 5.773, "c": 9.91}, "sites": [["Zn", "2b", "1/3", "2/3", 0], ["Zn", "2b", "1/3", "2/3", 0.4318], ["Mo", "6c", 0.1454, 0.8546, 0.6982], ["O", "2a", 0, 0, 0.0554], ["O", "2b", "1/3", "2/3", 0.8039], ["O", "6c", 0.1669, 0.8331, 0.3146], ["O", "6c", 0.4882, 0.5118, 0.5831]], "relaxed_in": "r²SCAN+U (U = 2.7 eV on Mo)", "starting_structure": "a measured one from the Crystallography Open Database"}, "ground_state": {"method": "r²SCAN+U", "program": "our DFT code", "energy_above_hull_meV_per_atom": 94, "magnetic_order": "none"}, "run_times": {"this_property": ["Our DFT code, r²SCAN+U single point with density of states (26 atoms, 75 k-points, 726-point k-mesh for the density of states): 49 s on 16 vCPUs (AMD EPYC)."]}}